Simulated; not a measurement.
{"formula": "Tl3LaY2Te6", "space_group": "C2/m", "property": "relaxed structure and formation energy", "method": {"name": "r²SCAN+rVV10", "program": "our DFT code"}, "notes": ["A learned potential took the relaxation's first steps, and DFT finished it. No distortion of lower symmetry was looked for, except any that an order of spins or orbitals brings, so the crystal may be unstable against one.", "The values with spin–orbit coupling rest on a further run, with no atom moved. All the others leave it out. In our tests on six compounds, our DFT code and VASP differed by 0.01 eV per atom on average in the coupling's effect on the formation energy.", "The hull is built from a list of measured and predicted phases of these elements, in the same method. Most of those were relaxed by a learned potential and then loosely by DFT, which in a few left the potential's cell as it was.", "In our tests the cohesive energies of 22 transition metals missed by 0.4 eV per atom on average, and a compound carries its elements' errors in proportion.", "Without spin–orbit coupling, which lowers free atoms of Tl, Pb, Bi and Po, the cohesive energy is too high.", "A label such as Tl1 counts that element's sites, in the structure's order.", "Our list of phases has no other structure of this formula, so none was compared.", "Without spin–orbit coupling, a narrow gap in r²SCAN+rVV10 of a compound of Sb, Te, Hg or Tl can be too wide as well as too narrow."], "values": {"formation_energy_eV_per_atom": -1.266, "energy_above_hull_meV_per_atom": 3, "cohesive_energy_eV_per_atom": 4.18, "band_gap_eV": 0.92, "gap_is_direct": false, "least_direct_gap_eV": 1.49, "density_g_per_cm3": 6.67, "volume_Å3_per_atom": 35.18, "magnetic_order": "none", "formation_energy_with_spin_orbit_eV_per_atom": -1.227, "band_gap_with_spin_orbit_eV": 0.82, "least_direct_gap_with_spin_orbit_eV": 1.3, "dimensions_of_bonding": 3, "is_polar": false, "nearest_neighbours_Å": {"Y–Te": 3.09, "La–Te": 3.2, "Tl–Te": 3.39}, "neighbours": {"Tl1": "6 Te (2 at 3.39 and 4 at 3.47 Å) [TlTe₆ octahedron, angles 80 to 100°]", "Tl2": "6 Te (2 at 3.40, 2 at 3.46 and 2 at 3.47 Å) [TlTe₆ octahedron, angles 80 to 101°]", "La": "6 Te (2 at 3.20 and 4 at 3.22 Å) [LaTe₆ octahedron]", "Y": "6 Te (2 at 3.09, 2 at 3.10 and 2 at 3.11 Å) [YTe₆ octahedron]", "Te1": "2 Y at 3.09 Å, 1 La at 3.20 Å and 3 Tl (1 at 3.39 and 2 at 3.46 Å)", "Te2": "2 Y at 3.10 and 3.11 Å, 1 La at 3.22 Å and 3 Tl (1 at 3.40 and 2 at 3.47 Å)"}, "lowest_mixture_of_other_formulas": [{"formula": "TlYTe2", "space_group": "R-3m", "share_of_atoms": 0.667, "formation_energy_eV_per_atom": -1.244, "structure_is_from": "the Materials Project"}, {"formula": "TlLaTe2", "space_group": "R-3m", "share_of_atoms": 0.333, "formation_energy_eV_per_atom": -1.321, "structure_is_by_analogy": true}], "energy_above_that_mixture_meV_per_atom": 3}, "structure": {"cell": {"a": 7.776, "b": 13.458, "c": 8.474, "beta": 107.8}, "sites": [["Tl", "2a", 0, 0, 0], ["Tl", "4g", 0, 0.337, 0], ["La", "2d", 0, 0.5, 0.5], ["Y", "4h", 0, 0.1672, 0.5], ["Te", "4i", 0.2272, 0, 0.7165], ["Te", "8j", 0.2459, 0.3276, 0.7202]], "relaxed_in": "r²SCAN+rVV10", "before_relaxation": {"source": "a calculated one from the Alexandria database", "space_group": "C2/m", "cell": {"a": 7.842, "b": 13.576, "c": 8.574, "beta": 107.76}, "sites": [["Tl", "2a", 0, 0, 0], ["Tl", "4g", 0, 0.3361, 0], ["La", "2d", 0, 0.5, 0.5], ["Y", "4h", 0, 0.167, 0.5], ["Te", "4i", 0.2272, 0, 0.7144], ["Te", "8j", 0.2446, 0.3279, 0.7172]]}}, "notes_on_the_results": {"notes": ["Through its 6 Te, each Tl shares edges with 6 Tl, 2 La and 4 Y, and corners with 2 La and 4 Y. Through its 6 Te, La shares edges with 6 Tl and 6 Y, and corners with 6 Tl. Through its 6 Te, Y shares edges with 6 Tl, 3 La and 3 Y, and corners with 6 Tl.", "The formation energy is relative to hcp Tl, double hcp La, hcp Y (ferromagnetic in r²SCAN+rVV10, unlike the real metal; the moments lower that metal by about 40 meV per Y atom) and trigonal Te.", "No moments survive from a start with parallel spins.", "The band gap is indirect, from the zone-boundary point k = (0, 0, 0.5) to the zone-boundary point k = (0.5, 0.5, −0.5). The least direct gap lies at the zone-boundary point k = (0, 0, 0.5). Here k is in the reciprocal axes of the conventional cell."], "on_the_method": {"known_error": "On compounds with a large volume per atom in our tests, it missed measured formation enthalpies by 0.06 eV per atom and volumes by 1.7% on average. Its competing phases and elements may have used any of our builds. Put on one zero, their energies agreed within 0.13 meV per atom in nine of ten, but about one magnetic run in fifty ended in another state."}}, "run_times": {"relaxation_and_ground_state": ["The learned potential PET-MAD, first guess at the structure, which DFT may not use (12 atoms): 12 s on 4 vCPUs (AMD EPYC).", "Our DFT code, r²SCAN+rVV10 single point, 2 runs (12 atoms): 22 s (30 k-points) and 44 s (3×3×3 k-mesh, spin-polarised) on 4 vCPUs (Intel Xeon).", "Our DFT code, r²SCAN+rVV10 relaxation, 2 runs (12 atoms): 9 s (3×3×3 k-mesh, 5 steps) and 9 s (100 k-points, 2 steps) on 16 vCPUs (AMD EPYC).", "Our DFT code, r²SCAN+rVV10 single point with band energies, 2 runs (12 atoms, 63 k-points): 7 s (bands at 12 k-points) and 21 s (bands at 85 k-points) on 16 vCPUs.", "Our DFT code, r²SCAN+rVV10+SOC single point with band energies (12 atoms, 30 k-points, bands at 11 k-points): 15 s on 16 vCPUs (AMD EPYC).", "Together these used 21 vCPU-minutes."]}}